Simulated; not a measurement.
{"formula": "DyRuAsO", "space_group": "P4/nmm", "property": "Bader charges", "method": {"name": "r²SCAN, with Bader's analysis of the density", "program": "our DFT code", "known_error": "In our tests on ten compounds of lanthanides with 4f in the core, our DFT code's charge on the lanthanide was 0.03 to 0.08 e higher than VASP's, and no other element's differed by more."}, "notes": ["A Bader charge is not an oxidation state: in a salt it's usually smaller, and in an alloy it also counts how the atoms share the space.", "Our own script averages the atoms' charges, and gives any maximum of the density on a bond between two like atoms of a non-metal or metalloid to those atoms.", "Electrons between the atoms, as in an electride, count as an atom's unless the density has a maximum there.", "The remaining notes are on the crystal's structure and ground state.", "Dy is calculated as trivalent, with its 4f electrons held in the core, so their moment and levels are left out. Its PAW file is pslibrary's, regenerated with an added f projector that was set by agreement with VASP."], "values": {"mean_charges_e": {"Dy": 2.09, "Ru": -0.23, "As": -0.45, "O": -1.4}, "mean_basin_volumes_Å3": {"Dy": 14.5, "Ru": 17.6, "As": 20.3, "O": 12.5}}, "structure": {"origin_choice": 2, "cell": {"a": 4.015, "c": 8.054}, "sites": [["Dy", "2c", 0.25, 0.25, 0.3708], ["Ru", "2a", 0.75, 0.25, 0], ["As", "2c", 0.25, 0.25, 0.8343], ["O", "2b", 0.75, 0.25, 0.5]], "relaxed_in": "r²SCAN", "starting_structure": "a measured one from the Crystallography Open Database"}, "ground_state": {"method": "r²SCAN", "program": "our DFT code", "energy_above_hull_meV_per_atom": 0, "magnetic_order_without_4f_moments": "none"}, "notes_on_the_results": {"notes": ["The remaining notes are on the crystal's structure and ground state.", "The crystal's relaxation began in space group Pmmn with 8 atoms in the primitive cell, and ended within 0.03 Å of the higher symmetry of space group P4/nmm."]}, "run_times": {"this_property": ["Our DFT code, r²SCAN single point with Bader charges (8 atoms, 648 k-points): 18 s on 4 vCPUs (AMD EPYC)."]}}